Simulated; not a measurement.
{"material": "amorphous Al₀.₈Sn₀.₂O₁.₃₇N₀.₁₅ on GaN", "family": "amorphous insulators on GaN and silicon carbide", "design": {"channel": "GaN", "host": "Al", "guest": "Sn", "share": 0.2, "nitrogen": 0.1}, "what": "one periodic stack of amorphous Al₀.₈Sn₀.₂O₁.₃₇N₀.₁₅ and GaN(0001), with two interfaces", "formula": "Al40Ga120Sn10H18N128O77", "method": "Quenched from the melt with the learned potential PET-MAD, and partly relaxed in r²SCAN with the channel's inner planes held. The barriers use this stack's line-up, HSE06 edges for the channel, and dielectric-dependent PBE0 edges for the vibrating glass. The channel is two mirrored halves, whose backs are capped with hydrogen and face each other across a gap.", "check_against_measurements": {"summary": "Barriers for holes were compared with 18 photoemission values from three groups, mostly of simple oxides on GaN. A change of insulator within one group's values was 0.63 eV off, against 1.03 eV for predicting no change, but among the metal oxides alone it was hardly better than predicting no change. Barriers for electrons failed the same check (1.6 eV off, no better than no change), and oxynitrides, the interface's own dipole and the other properties are unchecked.", "properties": {"barrier for holes": {"bar": "missed, with an error in a change of 0.63 eV, where 0.5 was allowed and predicting no change gives 1.03", "least_change_taken_as_resolved": "0.65 eV"}}, "failed": {"barrier for electrons": "an error in a change of 1.63 eV, against a bar of 0.50 and 1.60 for predicting no change"}}, "known_limit": "Against 12 measured cases on GaN and SiC, ten of this method's conduction edges were within about 0.8 eV, as often high as low. MgO's was about 3 eV too low, and that of an oxide of Al and Ti 1.5 eV too high. So a change in the barrier for electrons between insulators was no better than predicting none.", "caveats": ["By our own rule, a cell is partly crystallised if its cations' strongest Bragg peak is over half a perfect crystal's. Glassy ones have 0.15 to 0.4 of it, and some lie between.", "The hybrid's gaps of these glasses can miss those of real films by about 2 eV either way. Silica's is 9.9 eV against a measured 8.9 (Afanas'ev and Stesmans, 2000), and MgO's barriers on GaN are 2.3 eV for holes and 0.1 for electrons, against a measured 1.2 and 2.8 (Supardan and colleagues, 2019)."], "against_photoemission": "This very pair wasn't compared. In the check's Al₂O₃ on GaN, the insulator's conduction edge over the channel's valence edge is 0.13 eV above the median of 3 series of measurements (whose values span 0.8 eV), and the barrier for holes is within 0.1 eV of the median of 2 series of measurements (whose values span 0.8 eV). Nitrogen moves the valence edge, and this design may miss by another amount.", "quench_ps": 13.8, "partly_crystallised": false, "strongest_bragg_peak_of_the_cations": 0.279, "barriers_ev": {"electrons": 0.827, "holes": 0.873}, "r2scan_gap_at_one_k_point_ev": 1.567, "largest_force_left_ev_angstrom": 0.102, "structure_from_learned_potential": {"lattice_angstrom": [[9.567, 5.524, 0.0], [-9.567, 5.524, 0.0], [0.0, 0.0, 45.939]], "sites_fractional": [["Ga", 0.0031, 0.4977, 0.6104], ["Ga", 0.1684, 0.8344, 0.6085], ["Ga", 0.0018, 0.9984, 0.6113], ["Ga", 0.1625, 0.3325, 0.6088], ["Ga", 0.3338, 0.6689, 0.6111], ["Ga", 0.3309, 0.163, 0.6127], ["Ga", 0.4955, 0.4907, 0.6102], ["Ga", 0.6662, 0.8304, 0.6142], ["Ga", 0.4994, 0.9994, 0.6106], ["Ga", 0.667, 0.3361, 0.6075], ["Ga", 0.8402, 0.667, 0.6088], ["Ga", 0.8288, 0.1668, 0.6126], ["N", 0.168, 0.6664, 0.5964], ["N", 0.3345, 0.9999, 0.5963], ["N", 0.1669, 0.1668, 0.5973], ["N", 0.3326, 0.5019, 0.5971], ["N", 0.5029, 0.833, 0.598], ["N", 0.4949, 0.3267, 0.5954], ["N", 0.6662, 0.6631, 0.599], ["N", 0.8316, 0.9971, 0.5991], ["N", 0.6631, 0.1652, 0.5963], ["N", 0.8382, 0.4996, 0.5952], ["N", 0.0029, 0.8356, 0.5953], ["N", 0.9965, 0.3296, 0.5958], ["Ga", 0.1667, 0.6663, 0.554], ["Ga", 0.3343, 0.0011, 0.5541], ["Ga", 0.167, 0.1661, 0.5546], ["Ga", 0.3332, 0.5003, 0.5543], ["Ga", 0.5007, 0.8333, 0.5548], ["Ga", 0.4987, 0.3318, 0.5537], ["Ga", 0.6663, 0.6665, 0.5551], ["Ga", 0.833, 0.9997, 0.5555], ["Ga", 0.6666, 0.1662, 0.5541], ["Ga", 0.8345, 0.5001, 0.5534], ["Ga", 0.0006, 0.8341, 0.5535], ["Ga", 0.999, 0.3326, 0.5539], ["N", 0.0, 0.5, 0.5403], ["N", 0.1667, 0.8333, 0.5403], ["N", 0.0, 0.0, 0.5403], ["N", 0.1667, 0.3333, 0.5403], ["N", 0.3333, 0.6667, 0.5403], ["N", 0.3333, 0.1667, 0.5403], ["N", 0.5, 0.5, 0.5403], ["N", 0.6667, 0.8333, 0.5403], ["N", 0.5, 0.0, 0.5403], ["N", 0.6667, 0.3333, 0.5403], ["N", 0.8333, 0.6667, 0.5403], ["N", 0.8333, 0.1667, 0.5403], ["Ga", 0.0, 0.5, 0.4977], ["Ga", 0.1667, 0.8333, 0.4977], ["Ga", 0.0, 0.0, 0.4977], ["Ga", 0.1667, 0.3333, 0.4977], ["Ga", 0.3333, 0.6667, 0.4977], ["Ga", 0.3333, 0.1667, 0.4977], ["Ga", 0.5, 0.5, 0.4977], ["Ga", 0.6667, 0.8333, 0.4977], ["Ga", 0.5, 0.0, 0.4977], ["Ga", 0.6667, 0.3333, 0.4977], ["Ga", 0.8333, 0.6667, 0.4977], ["Ga", 0.8333, 0.1667, 0.4977], ["N", 0.1667, 0.6667, 0.4838], ["N", 0.3333, 1.0, 0.4838], ["N", 0.1667, 0.1667, 0.4838], ["N", 0.3333, 0.5, 0.4838], ["N", 0.5, 0.8333, 0.4838], ["N", 0.5, 0.3333, 0.4838], ["N", 0.6667, 0.6667, 0.4838], ["N", 0.8333, 1.0, 0.4838], ["N", 0.6667, 0.1667, 0.4838], ["N", 0.8333, 0.5, 0.4838], ["N", 0.0, 0.8333, 0.4838], ["N", 1.0, 0.3333, 0.4838], ["Ga", 0.1667, 0.6667, 0.4412], ["Ga", 0.3333, 1.0, 0.4412], ["Ga", 0.1667, 0.1667, 0.4412], ["Ga", 0.3333, 0.5, 0.4412], ["Ga", 0.5, 0.8333, 0.4412], ["Ga", 0.5, 0.3333, 0.4412], ["Ga", 0.6667, 0.6667, 0.4412], ["Ga", 0.8333, 1.0, 0.4412], ["Ga", 0.6667, 0.1667, 0.4412], ["Ga", 0.8333, 0.5, 0.4412], ["Ga", 0.0, 0.8333, 0.4412], ["Ga", 1.0, 0.3333, 0.4412], ["N", 0.0, 0.5, 0.4272], ["N", 0.1667, 0.8333, 0.4272], ["N", 0.0, 0.0, 0.4272], ["N", 0.1667, 0.3333, 0.4272], ["N", 0.3333, 0.6667, 0.4272], ["N", 0.3333, 0.1667, 0.4272], ["N", 0.5, 0.5, 0.4272], ["N", 0.6667, 0.8333, 0.4272], ["N", 0.5, 0.0, 0.4272], ["N", 0.6667, 0.3333, 0.4272], ["N", 0.8333, 0.6667, 0.4272], ["N", 0.8333, 0.1667, 0.4272], ["Ga", 0.0, 0.5, 0.3846], ["Ga", 0.1667, 0.8333, 0.3846], ["Ga", 0.0, 0.0, 0.3846], ["Ga", 0.1667, 0.3333, 0.3846], ["Ga", 0.3333, 0.6667, 0.3846], ["Ga", 0.3333, 0.1667, 0.3846], ["Ga", 0.5, 0.5, 0.3846], ["Ga", 0.6667, 0.8333, 0.3846], ["Ga", 0.5, 0.0, 0.3846], ["Ga", 0.6667, 0.3333, 0.3846], ["Ga", 0.8333, 0.6667, 0.3846], ["Ga", 0.8333, 0.1667, 0.3846], ["N", 0.1667, 0.6667, 0.3707], ["N", 0.3333, 1.0, 0.3707], ["N", 0.1667, 0.1667, 0.3707], ["N", 0.3333, 0.5, 0.3707], ["N", 0.5, 0.8333, 0.3707], ["N", 0.5, 0.3333, 0.3707], ["N", 0.6667, 0.6667, 0.3707], ["N", 0.8333, 1.0, 0.3707], ["N", 0.6667, 0.1667, 0.3707], ["N", 0.8333, 0.5, 0.3707], ["N", 0.0, 0.8333, 0.3707], ["N", 1.0, 0.3333, 0.3707], ["H", 0.3333, 1.0, 0.3485], ["H", 0.1667, 0.1667, 0.3485], ["H", 0.3333, 0.5, 0.3485], ["H", 0.5, 0.8333, 0.3485], ["H", 0.6667, 0.6667, 0.3485], ["H", 0.6667, 0.1667, 0.3485], ["H", 0.8333, 0.5, 0.3485], ["H", 0.0, 0.8333, 0.3485], ["H", 1.0, 0.3333, 0.3485], ["Ga", 0.0037, 0.4988, 0.9969], ["Ga", 0.1668, 0.8331, 0.0019], ["Ga", 0.0029, 0.0001, 0.0017], ["Ga", 0.17, 0.3368, 0.0008], ["Ga", 0.3346, 0.6736, 0.0016], ["Ga", 0.3345, 0.173, 0.0002], ["Ga", 0.5075, 0.5037, 0.9988], ["Ga", 0.6683, 0.8298, 0.0009], ["Ga", 0.503, 0.0037, 0.006], ["Ga", 0.6662, 0.3306, 0.9974], ["Ga", 0.8364, 0.6697, 0.9981], ["Ga", 0.8382, 0.1718, 0.9983], ["N", 0.1652, 0.6663, 0.015], ["N", 0.335, 0.0041, 0.0135], ["N", 0.1678, 0.1686, 0.0152], ["N", 0.3396, 0.506, 0.0125], ["N", 0.5053, 0.8378, 0.0155], ["N", 0.502, 0.3359, 0.0143], ["N", 0.6712, 0.6656, 0.0147], ["N", 0.8344, 0.0021, 0.0125], ["N", 0.6722, 0.1675, 0.0145], ["N", 0.8351, 0.5002, 0.0114], ["N", 0.9997, 0.8327, 0.0149], ["N", 0.0019, 0.3339, 0.0143], ["Ga", 0.1652, 0.6653, 0.0567], ["Ga", 0.3324, 0.0008, 0.0571], ["Ga", 0.167, 0.1672, 0.0569], ["Ga", 0.3348, 0.5005, 0.056], ["Ga", 0.5009, 0.833, 0.0577], ["Ga", 0.5012, 0.3343, 0.0561], ["Ga", 0.6675, 0.6656, 0.0565], ["Ga", 0.8335, 0.0011, 0.0559], ["Ga", 0.6693, 0.1688, 0.0569], ["Ga", 0.8339, 0.5003, 0.0547], ["Ga", 0.9987, 0.8322, 0.0568], ["Ga", 0.0001, 0.334, 0.0562], ["N", 0.0, 0.5, 0.0705], ["N", 0.1667, 0.8333, 0.0705], ["N", 0.0, 0.0, 0.0705], ["N", 0.1667, 0.3333, 0.0705], ["N", 0.3333, 0.6667, 0.0705], ["N", 0.3333, 0.1667, 0.0705], ["N", 0.5, 0.5, 0.0705], ["N", 0.6667, 0.8333, 0.0705], ["N", 0.5, 0.0, 0.0705], ["N", 0.6667, 0.3333, 0.0705], ["N", 0.8333, 0.6667, 0.0705], ["N", 0.8333, 0.1667, 0.0705], ["Ga", 0.0, 0.5, 0.1131], ["Ga", 0.1667, 0.8333, 0.1131], ["Ga", 0.0, 0.0, 0.1131], ["Ga", 0.1667, 0.3333, 0.1131], ["Ga", 0.3333, 0.6667, 0.1131], ["Ga", 0.3333, 0.1667, 0.1131], ["Ga", 0.5, 0.5, 0.1131], ["Ga", 0.6667, 0.8333, 0.1131], ["Ga", 0.5, 0.0, 0.1131], ["Ga", 0.6667, 0.3333, 0.1131], ["Ga", 0.8333, 0.6667, 0.1131], ["Ga", 0.8333, 0.1667, 0.1131], ["N", 0.1667, 0.6667, 0.127], ["N", 0.3333, 1.0, 0.127], ["N", 0.1667, 0.1667, 0.127], ["N", 0.3333, 0.5, 0.127], ["N", 0.5, 0.8333, 0.127], ["N", 0.5, 0.3333, 0.127], ["N", 0.6667, 0.6667, 0.127], ["N", 0.8333, 1.0, 0.127], ["N", 0.6667, 0.1667, 0.127], ["N", 0.8333, 0.5, 0.127], ["N", 0.0, 0.8333, 0.127], ["N", 1.0, 0.3333, 0.127], ["Ga", 0.1667, 0.6667, 0.1696], ["Ga", 0.3333, 1.0, 0.1696], ["Ga", 0.1667, 0.1667, 0.1696], ["Ga", 0.3333, 0.5, 0.1696], ["Ga", 0.5, 0.8333, 0.1696], ["Ga", 0.5, 0.3333, 0.1696], ["Ga", 0.6667, 0.6667, 0.1696], ["Ga", 0.8333, 1.0, 0.1696], ["Ga", 0.6667, 0.1667, 0.1696], ["Ga", 0.8333, 0.5, 0.1696], ["Ga", 0.0, 0.8333, 0.1696], ["Ga", 1.0, 0.3333, 0.1696], ["N", 0.0, 0.5, 0.1835], ["N", 0.1667, 0.8333, 0.1835], ["N", 0.0, 0.0, 0.1835], ["N", 0.1667, 0.3333, 0.1835], ["N", 0.3333, 0.6667, 0.1835], ["N", 0.3333, 0.1667, 0.1835], ["N", 0.5, 0.5, 0.1835], ["N", 0.6667, 0.8333, 0.1835], ["N", 0.5, 0.0, 0.1835], ["N", 0.6667, 0.3333, 0.1835], ["N", 0.8333, 0.6667, 0.1835], ["N", 0.8333, 0.1667, 0.1835], ["Ga", 0.0, 0.5, 0.2261], ["Ga", 0.1667, 0.8333, 0.2261], ["Ga", 0.0, 0.0, 0.2261], ["Ga", 0.1667, 0.3333, 0.2261], ["Ga", 0.3333, 0.6667, 0.2261], ["Ga", 0.3333, 0.1667, 0.2261], ["Ga", 0.5, 0.5, 0.2261], ["Ga", 0.6667, 0.8333, 0.2261], ["Ga", 0.5, 0.0, 0.2261], ["Ga", 0.6667, 0.3333, 0.2261], ["Ga", 0.8333, 0.6667, 0.2261], ["Ga", 0.8333, 0.1667, 0.2261], ["N", 0.1667, 0.6667, 0.2401], ["N", 0.3333, 1.0, 0.2401], ["N", 0.1667, 0.1667, 0.2401], ["N", 0.3333, 0.5, 0.2401], ["N", 0.5, 0.8333, 0.2401], ["N", 0.5, 0.3333, 0.2401], ["N", 0.6667, 0.6667, 0.2401], ["N", 0.8333, 1.0, 0.2401], ["N", 0.6667, 0.1667, 0.2401], ["N", 0.8333, 0.5, 0.2401], ["N", 0.0, 0.8333, 0.2401], ["N", 1.0, 0.3333, 0.2401], ["H", 0.3333, 1.0, 0.2623], ["H", 0.1667, 0.1667, 0.2623], ["H", 0.3333, 0.5, 0.2623], ["H", 0.5, 0.8333, 0.2623], ["H", 0.6667, 0.6667, 0.2623], ["H", 0.6667, 0.1667, 0.2623], ["H", 0.8333, 0.5, 0.2623], ["H", 0.0, 0.8333, 0.2623], ["H", 1.0, 0.3333, 0.2623], ["Al", 0.671, 0.6385, 0.9366], ["Al", 0.2996, 0.4028, 0.6701], ["O", 0.5909, 0.105, 0.8428], ["O", 0.2022, 0.0178, 0.7513], ["Sn", 0.8603, 0.1133, 0.7262], ["Sn", 0.5899, 0.0301, 0.8836], ["Al", 0.0846, 0.5004, 0.826], ["Al", 0.1246, 0.0878, 0.8402], ["O", 0.7111, 0.2724, 0.7952], ["Al", 0.0216, 0.3266, 0.9411], ["Al", 0.059, 0.7765, 0.8317], ["O", 0.0139, 0.9095, 0.8493], ["Al", 0.3827, 0.811, 0.7764], ["Al", 0.4813, 0.7244, 0.6775], ["Sn", 0.6892, 0.555, 0.8318], ["O", 0.6924, 0.7105, 0.857], ["O", 0.7092, 0.5487, 0.9087], ["O", 0.1942, 0.8379, 0.65], ["O", 0.2439, 0.4696, 0.7382], ["O", 0.4037, 0.7992, 0.8122], ["O", 0.4901, 0.5205, 0.7447], ["Al", 0.3416, 0.9964, 0.6693], ["Al", 0.4916, 0.9438, 0.7216], ["Al", 0.3465, 0.362, 0.7262], ["Al", 0.9854, 0.3294, 0.6662], ["O", 0.4964, 0.0011, 0.652], ["O", 0.0876, 0.7119, 0.6964], ["O", 0.6444, 0.8095, 0.6554], ["Al", 0.1536, 0.1648, 0.9435], ["O", 0.8972, 0.6533, 0.8503], ["Al", 0.8692, 0.6381, 0.7194], ["O", 0.2449, 0.8709, 0.8417], ["Al", 0.0582, 0.6873, 0.7736], ["N", 0.9117, 0.3528, 0.8376], ["O", 0.7267, 0.2664, 0.901], ["N", 0.0116, 0.5025, 0.6526], ["O", 0.838, 0.7092, 0.9576], ["O", 0.3085, 0.6711, 0.9129], ["Al", 0.6579, 0.1177, 0.6717], ["O", 0.5378, 0.4922, 0.9584], ["Al", 0.6246, 0.5484, 0.7702], ["O", 0.6617, 0.0335, 0.7053], ["O", 0.4288, 0.6878, 0.7648], ["O", 0.8672, 0.9711, 0.7543], ["O", 0.4407, 0.4257, 0.648], ["Al", 0.3113, 0.1548, 0.7767], ["Al", 0.6524, 0.3866, 0.8921], ["O", 0.2937, 0.1439, 0.8539], ["O", 0.7609, 0.6471, 0.7943], ["Sn", 0.6322, 0.3358, 0.7222], ["O", 0.8451, 0.2112, 0.9581], ["Al", 0.2472, 0.537, 0.8862], ["N", 0.6431, 0.3784, 0.8518], ["Sn", 0.0169, 0.9506, 0.7712], ["O", 0.0406, 0.82, 0.7955], ["Al", 0.949, 0.0489, 0.8943], ["O", 0.8977, 0.0224, 0.6935], ["O", 0.2228, 0.2625, 0.6963], ["Sn", 0.3348, 0.4808, 0.7815], ["O", 0.1742, 0.443, 0.8041], ["O", 0.5088, 0.9771, 0.7599], ["O", 0.3604, 0.9716, 0.707], ["O", 0.1389, 0.9588, 0.6954], ["O", 0.9957, 0.7596, 0.7437], ["Al", 0.1647, 0.6708, 0.6665], ["O", 0.8001, 0.0681, 0.8819], ["O", 0.153, 0.8295, 0.9621], ["O", 0.4868, 0.2323, 0.7548], ["N", 0.3323, 0.1482, 0.6544], ["Al", 0.5535, 0.145, 0.776], ["O", 0.9862, 0.5006, 0.7574], ["N", 0.6165, 0.2729, 0.9596], ["O", 0.722, 0.2394, 0.7423], ["Al", 0.3887, 0.0562, 0.8405], ["Sn", 0.9397, 0.2701, 0.8726], ["O", 0.3228, 0.207, 0.9607], ["Sn", 0.503, 0.8014, 0.9361], ["O", 0.1972, 0.6005, 0.8556], ["Al", 0.1582, 0.1026, 0.6761], ["O", 0.0108, 0.1694, 0.9224], ["Al", 0.8712, 0.7738, 0.8702], ["N", 0.5813, 0.0033, 0.9275], ["Al", 0.5025, 0.3105, 0.6662], ["Al", 0.1838, 0.8751, 0.7261], ["O", 0.6303, 0.7732, 0.9633], ["Al", 0.4926, 0.3188, 0.9459], ["Al", 0.4475, 0.6461, 0.728], ["O", 0.4896, 0.8217, 0.8687], ["O", 0.3455, 0.7479, 0.9651], ["Al", 0.3336, 0.7729, 0.8456], ["O", 0.3278, 0.6823, 0.6525], ["O", 0.5908, 0.7118, 0.9121], ["O", 0.3851, 0.547, 0.6919], ["O", 0.9866, 0.3197, 0.705], ["O", 0.8943, 0.8722, 0.9027], ["O", 0.1773, 0.0682, 0.9133], ["O", 0.4088, 0.0359, 0.8811], ["Al", 0.7196, 0.2835, 0.8342], ["O", 0.6721, 0.3992, 0.6456], ["O", 0.0802, 0.4071, 0.9016], ["Al", 0.0181, 0.8194, 0.6716], ["O", 0.9533, 0.2559, 0.7592], ["O", 0.5013, 0.482, 0.8006], ["O", 0.4104, 0.1046, 0.8017], ["O", 0.0287, 0.9765, 0.6503], ["O", 0.9021, 0.6746, 0.6467], ["O", 0.0655, 0.6313, 0.8097], ["Al", 0.7664, 0.8447, 0.6889], ["Al", 0.0672, 0.4132, 0.7382], ["N", 0.0369, 0.4905, 0.9572], ["O", 0.0472, 0.1594, 0.8636], ["Sn", 0.1589, 0.6734, 0.9382], ["O", 0.8115, 0.4822, 0.6982], ["O", 0.5848, 0.2172, 0.6854], ["O", 0.0674, 0.7414, 0.9095], ["O", 0.1423, 0.3363, 0.6499], ["O", 0.2293, 0.7821, 0.7569], ["O", 0.8606, 0.7566, 0.6941], ["O", 0.4084, 0.7711, 0.7085], ["O", 0.6143, 0.7508, 0.7086], ["O", 0.3879, 0.5285, 0.8728], ["O", 0.1464, 0.1009, 0.8017], ["Sn", 0.0183, 0.8536, 0.9351], ["Al", 0.8478, 0.3313, 0.7695], ["O", 0.0333, 0.0059, 0.9621], ["Al", 0.6924, 0.1896, 0.9386], ["N", 0.8191, 0.1961, 0.652], ["Al", 0.5395, 0.6874, 0.8753], ["Al", 0.8442, 0.5034, 0.6611], ["O", 0.2858, 0.2896, 0.7618], ["O", 0.4726, 0.2872, 0.9077], ["Al", 0.3311, 0.1342, 0.8918], ["O", 0.1573, 0.3151, 0.9609], ["O", 0.4836, 0.3627, 0.7024], ["O", 0.7289, 0.5218, 0.7444]]}, "structure_after_r2scan": {"lattice_angstrom": [[9.567, 5.524, 0.0], [-9.567, 5.524, 0.0], [0.0, 0.0, 45.939]], "sites_fractional": [["Ga", 0.0026, 0.4983, 0.6105], ["Ga", 0.1679, 0.8347, 0.6086], ["Ga", 0.0008, 0.9984, 0.6113], ["Ga", 0.1618, 0.3329, 0.6087], ["Ga", 0.3329, 0.6692, 0.6111], ["Ga", 0.3301, 0.163, 0.6125], ["Ga", 0.4948, 0.491, 0.6102], ["Ga", 0.6647, 0.8297, 0.6141], ["Ga", 0.4995, 0.9997, 0.6103], ["Ga", 0.6664, 0.3369, 0.6075], ["Ga", 0.8395, 0.6678, 0.6089], ["Ga", 0.828, 0.1675, 0.6127], ["N", 0.1676, 0.6671, 0.5964], ["N", 0.3341, 0.0, 0.5963], ["N", 0.166, 0.167, 0.5973], ["N", 0.332, 0.5022, 0.5971], ["N", 0.5021, 0.833, 0.5978], ["N", 0.4945, 0.3274, 0.5953], ["N", 0.6656, 0.6631, 0.5988], ["N", 0.8307, 0.9971, 0.5992], ["N", 0.6627, 0.1662, 0.5962], ["N", 0.8377, 0.5004, 0.5952], ["N", 0.0028, 0.836, 0.5953], ["N", 0.996, 0.3303, 0.5957], ["Ga", 0.1667, 0.6664, 0.5541], ["Ga", 0.3341, 0.0009, 0.5541], ["Ga", 0.167, 0.1664, 0.5546], ["Ga", 0.3331, 0.5007, 0.5543], ["Ga", 0.5007, 0.8334, 0.5548], ["Ga", 0.4985, 0.3319, 0.5537], ["Ga", 0.6664, 0.6666, 0.5551], ["Ga", 0.8328, 0.9997, 0.5556], ["Ga", 0.6664, 0.1664, 0.5541], ["Ga", 0.8345, 0.5001, 0.5535], ["Ga", 0.0007, 0.8342, 0.5535], ["Ga", 0.9987, 0.3327, 0.554], ["N", 0.0, 0.5, 0.5403], ["N", 0.1667, 0.8333, 0.5403], ["N", 0.0, 0.0, 0.5403], ["N", 0.1667, 0.3333, 0.5403], ["N", 0.3333, 0.6667, 0.5403], ["N", 0.3333, 0.1667, 0.5403], ["N", 0.5, 0.5, 0.5403], ["N", 0.6667, 0.8333, 0.5403], ["N", 0.5, 0.0, 0.5403], ["N", 0.6667, 0.3333, 0.5403], ["N", 0.8333, 0.6667, 0.5403], ["N", 0.8333, 0.1667, 0.5403], ["Ga", 0.0, 0.5, 0.4977], ["Ga", 0.1667, 0.8333, 0.4977], ["Ga", 0.0, 0.0, 0.4977], ["Ga", 0.1667, 0.3333, 0.4977], ["Ga", 0.3333, 0.6667, 0.4977], ["Ga", 0.3333, 0.1667, 0.4977], ["Ga", 0.5, 0.5, 0.4977], ["Ga", 0.6667, 0.8333, 0.4977], ["Ga", 0.5, 0.0, 0.4977], ["Ga", 0.6667, 0.3333, 0.4977], ["Ga", 0.8333, 0.6667, 0.4977], ["Ga", 0.8333, 0.1667, 0.4977], ["N", 0.1667, 0.6667, 0.4838], ["N", 0.3333, 1.0, 0.4838], ["N", 0.1667, 0.1667, 0.4838], ["N", 0.3333, 0.5, 0.4838], ["N", 0.5, 0.8333, 0.4838], ["N", 0.5, 0.3333, 0.4838], ["N", 0.6667, 0.6667, 0.4838], ["N", 0.8333, 1.0, 0.4838], ["N", 0.6667, 0.1667, 0.4838], ["N", 0.8333, 0.5, 0.4838], ["N", 0.0, 0.8333, 0.4838], ["N", 1.0, 0.3333, 0.4838], ["Ga", 0.1667, 0.6667, 0.4412], ["Ga", 0.3333, 1.0, 0.4412], ["Ga", 0.1667, 0.1667, 0.4412], ["Ga", 0.3333, 0.5, 0.4412], ["Ga", 0.5, 0.8333, 0.4412], ["Ga", 0.5, 0.3333, 0.4412], ["Ga", 0.6667, 0.6667, 0.4412], ["Ga", 0.8333, 1.0, 0.4412], ["Ga", 0.6667, 0.1667, 0.4412], ["Ga", 0.8333, 0.5, 0.4412], ["Ga", 0.0, 0.8333, 0.4412], ["Ga", 1.0, 0.3333, 0.4412], ["N", 0.0, 0.5, 0.4272], ["N", 0.1667, 0.8333, 0.4272], ["N", 0.0, 0.0, 0.4272], ["N", 0.1667, 0.3333, 0.4272], ["N", 0.3333, 0.6667, 0.4272], ["N", 0.3333, 0.1667, 0.4272], ["N", 0.5, 0.5, 0.4272], ["N", 0.6667, 0.8333, 0.4272], ["N", 0.5, 0.0, 0.4272], ["N", 0.6667, 0.3333, 0.4272], ["N", 0.8333, 0.6667, 0.4272], ["N", 0.8333, 0.1667, 0.4272], ["Ga", 0.0, 0.5, 0.3846], ["Ga", 0.1667, 0.8333, 0.3846], ["Ga", 0.0, 0.0, 0.3846], ["Ga", 0.1667, 0.3333, 0.3846], ["Ga", 0.3333, 0.6667, 0.3846], ["Ga", 0.3333, 0.1667, 0.3846], ["Ga", 0.5, 0.5, 0.3846], ["Ga", 0.6667, 0.8333, 0.3846], ["Ga", 0.5, 0.0, 0.3846], ["Ga", 0.6667, 0.3333, 0.3846], ["Ga", 0.8333, 0.6667, 0.3846], ["Ga", 0.8333, 0.1667, 0.3846], ["N", 0.1667, 0.6667, 0.3707], ["N", 0.3333, 1.0, 0.3707], ["N", 0.1667, 0.1667, 0.3707], ["N", 0.3333, 0.5, 0.3707], ["N", 0.5, 0.8333, 0.3707], ["N", 0.5, 0.3333, 0.3707], ["N", 0.6667, 0.6667, 0.3707], ["N", 0.8333, 1.0, 0.3707], ["N", 0.6667, 0.1667, 0.3707], ["N", 0.8333, 0.5, 0.3707], ["N", 0.0, 0.8333, 0.3707], ["N", 1.0, 0.3333, 0.3707], ["H", 0.3333, 1.0, 0.3485], ["H", 0.1667, 0.1667, 0.3485], ["H", 0.3333, 0.5, 0.3485], ["H", 0.5, 0.8333, 0.3485], ["H", 0.6667, 0.6667, 0.3485], ["H", 0.6667, 0.1667, 0.3485], ["H", 0.8333, 0.5, 0.3485], ["H", 0.0, 0.8333, 0.3485], ["H", 1.0, 0.3333, 0.3485], ["Ga", 0.0025, 0.4981, 0.9969], ["Ga", 0.1647, 0.8323, 0.0019], ["Ga", 0.001, 0.9994, 0.0016], ["Ga", 0.168, 0.3357, 0.001], ["Ga", 0.3334, 0.6737, 0.0016], ["Ga", 0.3323, 0.1723, 0.0004], ["Ga", 0.5057, 0.5029, 0.999], ["Ga", 0.6654, 0.8284, 0.0006], ["Ga", 0.502, 0.0054, 0.0052], ["Ga", 0.6638, 0.3294, 0.9978], ["Ga", 0.8346, 0.67, 0.9979], ["Ga", 0.8365, 0.1718, 0.9985], ["N", 0.164, 0.666, 0.0149], ["N", 0.3331, 0.0035, 0.0134], ["N", 0.1658, 0.1678, 0.0152], ["N", 0.338, 0.5056, 0.0124], ["N", 0.5038, 0.8386, 0.0151], ["N", 0.4999, 0.3353, 0.0145], ["N", 0.6697, 0.6653, 0.0146], ["N", 0.8323, 0.001, 0.0122], ["N", 0.6715, 0.1678, 0.0148], ["N", 0.8338, 0.5005, 0.0112], ["N", 0.9981, 0.8324, 0.0148], ["N", 0.0006, 0.3335, 0.0143], ["Ga", 0.1651, 0.6653, 0.0567], ["Ga", 0.3324, 0.0008, 0.0569], ["Ga", 0.1666, 0.1671, 0.0569], ["Ga", 0.3346, 0.5004, 0.0559], ["Ga", 0.5009, 0.8334, 0.0574], ["Ga", 0.5007, 0.3341, 0.0562], ["Ga", 0.6674, 0.6656, 0.0565], ["Ga", 0.8331, 0.0009, 0.0557], ["Ga", 0.6691, 0.1685, 0.057], ["Ga", 0.8338, 0.5005, 0.0546], ["Ga", 0.9985, 0.8322, 0.0568], ["Ga", 0.9999, 0.3338, 0.0562], ["N", 0.0, 0.5, 0.0705], ["N", 0.1667, 0.8333, 0.0705], ["N", 0.0, 0.0, 0.0705], ["N", 0.1667, 0.3333, 0.0705], ["N", 0.3333, 0.6667, 0.0705], ["N", 0.3333, 0.1667, 0.0705], ["N", 0.5, 0.5, 0.0705], ["N", 0.6667, 0.8333, 0.0705], ["N", 0.5, 0.0, 0.0705], ["N", 0.6667, 0.3333, 0.0705], ["N", 0.8333, 0.6667, 0.0705], ["N", 0.8333, 0.1667, 0.0705], ["Ga", 0.0, 0.5, 0.1131], ["Ga", 0.1667, 0.8333, 0.1131], ["Ga", 0.0, 0.0, 0.1131], ["Ga", 0.1667, 0.3333, 0.1131], ["Ga", 0.3333, 0.6667, 0.1131], ["Ga", 0.3333, 0.1667, 0.1131], ["Ga", 0.5, 0.5, 0.1131], ["Ga", 0.6667, 0.8333, 0.1131], ["Ga", 0.5, 0.0, 0.1131], ["Ga", 0.6667, 0.3333, 0.1131], ["Ga", 0.8333, 0.6667, 0.1131], ["Ga", 0.8333, 0.1667, 0.1131], ["N", 0.1667, 0.6667, 0.127], ["N", 0.3333, 1.0, 0.127], ["N", 0.1667, 0.1667, 0.127], ["N", 0.3333, 0.5, 0.127], ["N", 0.5, 0.8333, 0.127], ["N", 0.5, 0.3333, 0.127], ["N", 0.6667, 0.6667, 0.127], ["N", 0.8333, 1.0, 0.127], ["N", 0.6667, 0.1667, 0.127], ["N", 0.8333, 0.5, 0.127], ["N", 0.0, 0.8333, 0.127], ["N", 1.0, 0.3333, 0.127], ["Ga", 0.1667, 0.6667, 0.1696], ["Ga", 0.3333, 1.0, 0.1696], ["Ga", 0.1667, 0.1667, 0.1696], ["Ga", 0.3333, 0.5, 0.1696], ["Ga", 0.5, 0.8333, 0.1696], ["Ga", 0.5, 0.3333, 0.1696], ["Ga", 0.6667, 0.6667, 0.1696], ["Ga", 0.8333, 1.0, 0.1696], ["Ga", 0.6667, 0.1667, 0.1696], ["Ga", 0.8333, 0.5, 0.1696], ["Ga", 0.0, 0.8333, 0.1696], ["Ga", 1.0, 0.3333, 0.1696], ["N", 0.0, 0.5, 0.1835], ["N", 0.1667, 0.8333, 0.1835], ["N", 0.0, 0.0, 0.1835], ["N", 0.1667, 0.3333, 0.1835], ["N", 0.3333, 0.6667, 0.1835], ["N", 0.3333, 0.1667, 0.1835], ["N", 0.5, 0.5, 0.1835], ["N", 0.6667, 0.8333, 0.1835], ["N", 0.5, 0.0, 0.1835], ["N", 0.6667, 0.3333, 0.1835], ["N", 0.8333, 0.6667, 0.1835], ["N", 0.8333, 0.1667, 0.1835], ["Ga", 0.0, 0.5, 0.2261], ["Ga", 0.1667, 0.8333, 0.2261], ["Ga", 0.0, 0.0, 0.2261], ["Ga", 0.1667, 0.3333, 0.2261], ["Ga", 0.3333, 0.6667, 0.2261], ["Ga", 0.3333, 0.1667, 0.2261], ["Ga", 0.5, 0.5, 0.2261], ["Ga", 0.6667, 0.8333, 0.2261], ["Ga", 0.5, 0.0, 0.2261], ["Ga", 0.6667, 0.3333, 0.2261], ["Ga", 0.8333, 0.6667, 0.2261], ["Ga", 0.8333, 0.1667, 0.2261], ["N", 0.1667, 0.6667, 0.2401], ["N", 0.3333, 1.0, 0.2401], ["N", 0.1667, 0.1667, 0.2401], ["N", 0.3333, 0.5, 0.2401], ["N", 0.5, 0.8333, 0.2401], ["N", 0.5, 0.3333, 0.2401], ["N", 0.6667, 0.6667, 0.2401], ["N", 0.8333, 1.0, 0.2401], ["N", 0.6667, 0.1667, 0.2401], ["N", 0.8333, 0.5, 0.2401], ["N", 0.0, 0.8333, 0.2401], ["N", 1.0, 0.3333, 0.2401], ["H", 0.3333, 1.0, 0.2623], ["H", 0.1667, 0.1667, 0.2623], ["H", 0.3333, 0.5, 0.2623], ["H", 0.5, 0.8333, 0.2623], ["H", 0.6667, 0.6667, 0.2623], ["H", 0.6667, 0.1667, 0.2623], ["H", 0.8333, 0.5, 0.2623], ["H", 0.0, 0.8333, 0.2623], ["H", 1.0, 0.3333, 0.2623], ["Al", 0.6642, 0.6343, 0.9369], ["Al", 0.2969, 0.4016, 0.6698], ["O", 0.5885, 0.1057, 0.8426], ["O", 0.1995, 0.0189, 0.7512], ["Sn", 0.8535, 0.1128, 0.7263], ["Sn", 0.5888, 0.0328, 0.8836], ["Al", 0.082, 0.5024, 0.8254], ["Al", 0.1246, 0.0911, 0.8395], ["O", 0.7078, 0.2723, 0.795], ["Al", 0.0178, 0.324, 0.941], ["Al", 0.0567, 0.7774, 0.8311], ["O", 0.0115, 0.913, 0.848], ["Al", 0.3775, 0.8124, 0.7762], ["Al", 0.4762, 0.7225, 0.6775], ["Sn", 0.6864, 0.5539, 0.8318], ["O", 0.6887, 0.7118, 0.8563], ["O", 0.6984, 0.5399, 0.9097], ["O", 0.1943, 0.8402, 0.65], ["O", 0.2401, 0.4726, 0.738], ["O", 0.3999, 0.8023, 0.8119], ["O", 0.4869, 0.5232, 0.7445], ["Al", 0.3428, 0.9976, 0.6686], ["Al", 0.4844, 0.9423, 0.7212], ["Al", 0.3445, 0.3651, 0.7256], ["Al", 0.9837, 0.3307, 0.6663], ["O", 0.4966, 0.0027, 0.6516], ["O", 0.0829, 0.7133, 0.6961], ["O", 0.6389, 0.8054, 0.6552], ["Al", 0.1496, 0.1619, 0.9435], ["O", 0.8949, 0.6568, 0.8501], ["Al", 0.8652, 0.6377, 0.7194], ["O", 0.2414, 0.8714, 0.8415], ["Al", 0.0537, 0.6881, 0.7731], ["N", 0.9098, 0.354, 0.8372], ["O", 0.7143, 0.2606, 0.9013], ["N", 0.01, 0.5039, 0.6526], ["O", 0.8332, 0.7085, 0.9573], ["O", 0.3045, 0.6741, 0.9121], ["Al", 0.6559, 0.1196, 0.6718], ["O", 0.5336, 0.4875, 0.9588], ["Al", 0.6212, 0.5498, 0.7701], ["O", 0.655, 0.0341, 0.7054], ["O", 0.4242, 0.6896, 0.7648], ["O", 0.8644, 0.9735, 0.7547], ["O", 0.4385, 0.4259, 0.6479], ["Al", 0.309, 0.1572, 0.7761], ["Al", 0.6441, 0.3816, 0.8922], ["O", 0.2912, 0.1432, 0.854], ["O", 0.76, 0.6414, 0.7941], ["Sn", 0.6284, 0.3366, 0.7221], ["O", 0.8412, 0.2087, 0.958], ["Al", 0.2442, 0.5392, 0.8857], ["N", 0.6388, 0.3768, 0.8517], ["Sn", 0.0146, 0.9526, 0.7711], ["O", 0.0384, 0.8217, 0.795], ["Al", 0.9465, 0.0496, 0.8939], ["O", 0.8878, 0.0193, 0.694], ["O", 0.2201, 0.2618, 0.696], ["Sn", 0.3316, 0.4823, 0.7811], ["O", 0.1704, 0.4431, 0.8037], ["O", 0.5035, 0.9776, 0.7594], ["O", 0.3548, 0.9715, 0.7064], ["O", 0.1307, 0.9588, 0.6961], ["O", 0.9914, 0.7606, 0.7434], ["Al", 0.1623, 0.6727, 0.6667], ["O", 0.8001, 0.0723, 0.8816], ["O", 0.1456, 0.824, 0.9621], ["O", 0.4845, 0.2343, 0.7547], ["N", 0.3308, 0.1486, 0.6543], ["Al", 0.5499, 0.1457, 0.7758], ["O", 0.9816, 0.5017, 0.757], ["N", 0.6063, 0.2623, 0.9605], ["O", 0.7182, 0.2399, 0.742], ["Al", 0.3865, 0.0569, 0.8402], ["Sn", 0.9426, 0.2715, 0.8715], ["O", 0.3177, 0.2039, 0.9608], ["Sn", 0.498, 0.7981, 0.9356], ["O", 0.1948, 0.6018, 0.855], ["Al", 0.158, 0.1028, 0.6759], ["O", 0.0106, 0.1698, 0.9218], ["Al", 0.8691, 0.7804, 0.8685], ["N", 0.5786, 0.9995, 0.9272], ["Al", 0.5009, 0.3123, 0.666], ["Al", 0.1787, 0.8763, 0.7259], ["O", 0.6203, 0.7657, 0.9633], ["Al", 0.4873, 0.3143, 0.946], ["Al", 0.439, 0.6455, 0.7281], ["O", 0.488, 0.8227, 0.8683], ["O", 0.3412, 0.7429, 0.9647], ["Al", 0.3314, 0.7749, 0.8456], ["O", 0.3247, 0.6823, 0.6524], ["O", 0.5866, 0.7093, 0.9118], ["O", 0.3799, 0.5446, 0.692], ["O", 0.9847, 0.3201, 0.7049], ["O", 0.8918, 0.8726, 0.9018], ["O", 0.1722, 0.0623, 0.9135], ["O", 0.4056, 0.0336, 0.881], ["Al", 0.7167, 0.2836, 0.8339], ["O", 0.6704, 0.4005, 0.6455], ["O", 0.0792, 0.4078, 0.9011], ["Al", 0.0125, 0.8201, 0.672], ["O", 0.9484, 0.2569, 0.7589], ["O", 0.4987, 0.4868, 0.8005], ["O", 0.4077, 0.1065, 0.8015], ["O", 0.0271, 0.9773, 0.6504], ["O", 0.9002, 0.676, 0.6468], ["O", 0.0614, 0.6319, 0.8092], ["Al", 0.7586, 0.8423, 0.689], ["Al", 0.063, 0.4136, 0.7379], ["N", 0.034, 0.4878, 0.9571], ["O", 0.0469, 0.1611, 0.8632], ["Sn", 0.154, 0.6703, 0.938], ["O", 0.809, 0.4825, 0.6982], ["O", 0.5814, 0.2179, 0.6853], ["O", 0.0629, 0.7381, 0.9093], ["O", 0.1402, 0.3376, 0.6496], ["O", 0.225, 0.7828, 0.7564], ["O", 0.853, 0.7546, 0.6942], ["O", 0.3996, 0.7692, 0.7081], ["O", 0.6063, 0.7519, 0.7086], ["O", 0.3844, 0.5294, 0.8728], ["O", 0.1462, 0.1046, 0.8011], ["Sn", 0.0139, 0.8514, 0.9346], ["Al", 0.8434, 0.3325, 0.7691], ["O", 0.0285, 0.0032, 0.9619], ["Al", 0.6862, 0.1849, 0.9389], ["N", 0.817, 0.1985, 0.652], ["Al", 0.5365, 0.6879, 0.8749], ["Al", 0.8423, 0.5046, 0.6612], ["O", 0.2837, 0.2923, 0.7613], ["O", 0.4646, 0.282, 0.9078], ["Al", 0.3252, 0.1284, 0.8918], ["O", 0.151, 0.3102, 0.9613], ["O", 0.4809, 0.3642, 0.7022], ["O", 0.7236, 0.523, 0.7439]]}, "definitions": "The barrier for holes is the channel's valence edge less the insulator's, and that for electrons is the insulator's conduction edge less the channel's. By our own rule, the glass's valence edge passes over one filled level for every 20 anions, which in oxides usually puts it 0.2 to 0.7 eV under the highest, and with nitrogen can put it further. Its conduction edge passes over up to as many empty levels that are spread over fewer than ten atoms.", "run_times": ["r²SCAN and HSE06 on the channel's crystal (4 atoms): 11 s on 16 vCPUs (Intel Xeon).", "melt, quench and vibrations of the glass with PET-MAD, 6 runs (126 atoms): 1,376 to 3,179 s each on 4 vCPUs (AMD EPYC, Intel Xeon).", "r²SCAN relaxation of the glass in the DFT code, 6 runs (126 atoms): 186 to 390 s each on 16 vCPUs (Intel Xeon).", "levels of the glass in the DFT code, once with HSE06 and twice with dielectric-dependent PBE0, 6 runs (126 atoms): 310 to 476 s each on 16 vCPUs (Intel Xeon).", "melt and quench of the insulator on the channel with PET-MAD, 10 runs (303 atoms): 723 to 2,277 s each on 16 vCPUs (AMD EPYC, Intel Xeon).", "r²SCAN relaxation of the stack in the DFT code, 10 runs (393 atoms): 369 to 1,063 s each on 16 vCPUs (Intel Xeon)."]}